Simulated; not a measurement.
{"formula": "NiSn4", "space_group": "Ccce", "property": "electric field gradients and quadrupole couplings", "method": {"name": "r²SCAN", "program": "dft", "known_error": "In our tests on 74 crystals, 83 quadrupole couplings of various elements lay typically 10% from the measured ones, and within 25% four times in five, though small ones can be far off."}, "notes": ["Spin–orbit coupling is left out, which can move the gradients at and beside Sn. In our tests it moved some heavy elements' by next to nothing, and Bi's in Bi₂Se₃ by over half.", "The remaining notes are on the crystal's structure and ground state.", "r²SCAN puts grey tin, the reference for Sn, about 0.1 eV per atom too far below white tin, the metal (against the real difference in Mehl et al., arXiv:2010.07168). So a metal's formation energy can be about 0.1 eV too high for each Sn atom, as our fit to measured intermetallics also finds, with a wide scatter. That changes its energy above the hull only where elemental Sn is a competing phase."], "caution": "Some of these results are doubtful; see the notes after them.", "structure": {"origin_choice": 2, "cell": {"a": 6.247, "b": 11.709, "c": 6.242}, "sites": [["Ni", "4a", 0, 0.25, 0.25], ["Sn", "16i", 0.1863, 0.1251, 0.565]], "relaxed_in": "r²SCAN", "starting_structure": "a calculated one from the Open Quantum Materials Database"}, "values": {"sites": null}, "ground_state": {"method": "r²SCAN", "program": "dft", "energy_above_hull_meV_per_atom": 83, "magnetic_order": "none"}, "notes_on_the_results": {"notes": ["The gradients are for atoms at rest. Vzz is the tensor's principal value of largest size, in 10²¹ V/m², and η its asymmetry. C_Q is the size of eQVzz/h, for ⁶¹Ni, which has spin 3/2 and Q = +162 mb (Stone, IAEA, INDC(NDS)-0833, 2021). None is given as a value, since a gradient at Ni didn't settle.", "The gradient at Ni didn't settle, since its Vzz of about −0.04 changes by 0.04 on a coarser mesh of k-points.", "Vzz at other sites: Sn +7.97 (with η = 0.84, so of unsure sign).", "At another element's site that isn't called unsure, a coarser mesh of k-points may change the gradient by up to a quarter, or by 0.04 × 10²¹ V/m² where it is small."]}, "run_times": {"this_property": ["r²SCAN single point with electric field gradients, 2 runs (10 atoms): 18 s (800 k-points) and 33 s (1,800 k-points) on 16 vCPUs (AMD EPYC)."]}}